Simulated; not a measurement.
{"formula": "HfPdPtGa", "space_group": "F-43m", "property": "plasma frequency and Fermi velocity", "method": {"name": "r²SCAN", "program": "The DFT code and BoltzTraP2 26.3.1", "known_error": "In our tests on 28 metals, its plasma frequencies missed the measured ones by 13% in the median and were mostly too high, most of all in the magnets Fe and FeSn, at 1.7 and 2.6 times the measured."}, "notes": ["BoltzTraP2 interpolated the bands from 120 irreducible k-points. The sums over the Fermi surface are at 300 K, without spin–orbit coupling. The plasma frequency is Drude's, unscreened. All electrons are taken to have one mean free path λ, which isn't calculated. Correlations that make electrons heavier are left out."], "values": {"plasma_frequency_eV": 5.05, "rms_fermi_velocity_1e5_m_per_s": 5.79, "resistivity_times_mean_free_path_1e-16_ohm_m2": 11.7}, "structure": {"cell": {"a": 6.395}, "sites": [["Hf", "4a", 0, 0, 0], ["Pd", "4c", 0.25, 0.25, 0.25], ["Pt", "4d", 0.75, 0.75, 0.75], ["Ga", "4b", 0.5, 0.5, 0.5]], "relaxed_in": "r²SCAN", "starting_structure": "a calculated one from the Alexandria database"}, "ground_state": {"method": "r²SCAN", "program": "dft", "energy_above_hull_meV_per_atom": 100, "magnetic_order": "none"}, "notes_on_the_results": {"notes": ["On their own k-mesh, these sums have 0.48 states per eV and atom at the Fermi level."]}, "run_times": {"this_property": ["r²SCAN single point with band energies, 3 runs (4 atoms, 9×9×9 k-mesh): from 9 s (bands at 47 k-points) to 30 s (bands at 320 k-points) on 4 vCPUs (Intel Xeon), summing to 51 s.", "BoltzTraP2, band interpolation and Boltzmann transport, 2 runs (4 atoms, 4 bands): 13 s (47 irreducible k-points) and 13 s (120 irreducible k-points) on 4 vCPUs (Intel Xeon).", "Together these used 5.1 vCPU-minutes."]}}